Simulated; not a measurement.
{"material": "amorphous Hf₃₁Zr₂₄Mg₂₃Al₂₂ oxide", "nominal_atomic_percent": {"Al": 8.27, "Hf": 11.65, "Mg": 8.65, "O": 62.41, "Zr": 9.02}, "how_its_cells_were_made": "The learned potential PET-MAD-S 1.6 cooled 6 melts of about 98 atoms (starting temperature 4100 to 4400 K) at 91 to 97 K/ps, with its pressure corrected to DFT's, to 45% of their starting temperature, and then to 300 K in a few ps. VASP, in r²SCAN+rVV10 without spin, then relaxed each glass's atoms and volume at 0 K. Springs kept the hot anions from pairing. So fast a quench leaves more disorder than a real glass has, and the composition may really crystallise or unmix.", "cell": "Number 4 of 6. One cell's values scatter about the glass's.", "atoms_in_the_cell": {"Al": 8, "Hf": 11, "Mg": 8, "O": 60, "Zr": 9}, "structure": {"method": "A learned potential's quench, last relaxed in r²SCAN+rVV10 by our DFT code.", "cubic_cell_side_angstrom": 10.349, "positions_angstrom": {"Al": [[9.61, 9.57, 3.36], [10.16, 7.95, 0.61], [3.18, 3.76, 9.18], [0.6, 9.11, 8.4], [4.5, 3.77, 6.48], [4.59, 7.79, 2.01], [0.92, 10.13, 5.5], [3.63, 2.28, 1.89]], "Hf": [[8.48, 3.74, 0.38], [2.93, 0.34, 7.77], [10.32, 1.96, 7.7], [1.74, 7.9, 3.37], [5.23, 4.57, 0.76], [3.18, 7.33, 9.67], [9.01, 7.87, 6.22], [9.25, 4.09, 5.48], [3.98, 0.34, 4.37], [8.12, 6.42, 2.52], [9.55, 2.1, 3.11]], "Mg": [[1.89, 2.91, 5.2], [8.16, 6.89, 8.99], [6.76, 0.93, 2.24], [6.55, 6.12, 5.58], [6.85, 8.69, 0.55], [8.35, 0.07, 9.11], [6.45, 3.71, 3.85], [3.56, 9.98, 0.61]], "O": [[9.99, 7.61, 8.12], [9.94, 0.62, 4.56], [0.07, 2.93, 1.29], [4.34, 7.92, 8.04], [7.97, 5.03, 4.21], [5.02, 3.5, 2.45], [9.75, 10.28, 7.53], [6.62, 3.39, 9.91], [0.05, 8.59, 4.82], [7.42, 7.05, 7.12], [3.23, 2.05, 3.78], [4.62, 9.06, 3.29], [8.59, 2.65, 6.83], [10.18, 0.41, 2.12], [0.55, 3.78, 6.93], [7.92, 2.51, 1.94], [7.48, 9.56, 5.97], [9.76, 5.94, 6.21], [8.47, 7.43, 0.58], [4.11, 2.88, 0.06], [2.39, 1.1, 1.22], [1.5, 4.2, 9.51], [3.95, 5.35, 9.66], [2.28, 6.43, 7.85], [6.71, 0.81, 7.95], [2.62, 3.81, 1.95], [6.43, 7.66, 2.33], [3.13, 4.37, 5.49], [7.93, 9.81, 2.95], [3.03, 6.94, 4.58], [1.6, 5.93, 2.84], [9.5, 5.15, 1.72], [2.75, 8.3, 1.69], [1.68, 9.26, 6.93], [4.38, 0.22, 9.13], [2.24, 9.13, 9.31], [6.04, 0.63, 4.21], [4.27, 6.08, 1.83], [3.7, 2.85, 7.76], [4.92, 0.98, 1.5], [10.15, 9.51, 10.04], [7.07, 5.17, 1.3], [7.11, 0.33, 0.33], [1.57, 1.32, 6.27], [8.01, 7.45, 4.42], [9.33, 1.97, 9.5], [7.26, 8.7, 8.97], [1.06, 6.75, 0.03], [8.06, 2.5, 4.44], [2.19, 9.75, 4.25], [5.76, 2.86, 5.71], [1.53, 1.34, 8.89], [4.38, 0.11, 6.33], [10.19, 8.09, 2.39], [5.15, 5.33, 6.96], [4.81, 8.29, 0.3], [5.42, 7.88, 5.7], [0.27, 3.44, 4.2], [9.12, 5.09, 9.22], [5.32, 5.37, 4.27]], "Zr": [[6.52, 8.88, 4.12], [6.0, 8.99, 7.47], [1.09, 4.86, 1.21], [7.11, 1.41, 5.96], [3.53, 5.02, 3.5], [0.46, 5.53, 8.12], [0.62, 1.12, 0.42], [3.79, 6.68, 6.43], [5.75, 1.5, 9.8]]}}, "density": {"method": "The volume that VASP's r²SCAN+rVV10 gave after the learned potential's quench.", "known_error": "It was 4% from the measured density (root mean square) in 45 oxide glasses and dense films.", "g_per_cm3": 6.22}, "thermal_conductivity": {"method": "Calculated by the harmonic theory of Allen and Feldman, in r²SCAN+rVV10 without spin, by our plane-wave PAW DFT code. That relaxed the cell's atoms again at its volume, to 0.003 eV/Å, and found its force constants by perturbation theory, at 500 eV and Γ. They were interpolated to 4×4×4 wavevectors, with the long-ranged forces of the Born charges. A mode's diffusivity sums its couplings to the others by the heat flux, and we gave that sum's delta function a Gaussian's standard deviation of 1.3 meV, which is four spacings of the lower half of the modes. The modes have Bose–Einstein statistics, and the structure is frozen at every temperature. Anharmonicity, the long free paths of sound waves, any electrons' heat and a film's interfaces are left out.", "known_error": "It usually reads low, and it failed its check on films. For about 55 bulk oxide glasses at room temperature, it gave a median 0.8 of the measured value, and 0.65 to 1.1 for eight in ten. About a quarter of those were measured as diffusivities, which we multiplied by our own heat capacities. For 19 oxide and nitride films the median was 0.8 too, but that range was 0.5 to 1.6, and it predicted the changes between one laboratory's films no better than assuming none. In–Zn and In–Ga–Zn oxides read 0.45 to 0.75, and no oxide of Hf or Zr could be checked. Other temperatures are nearly unchecked, and the cold values can be much lower still, as Si₃N₄'s was at 100 K.", "at_300_k_w_per_m_k": 0.936, "along_x_y_and_z_at_300_k_w_per_m_k": [0.931, 0.929, 0.948], "by_temperature_w_per_m_k": {"100 K": 0.387, "150 K": 0.587, "200 K": 0.742, "250 K": 0.855, "300 K": 0.936, "400 K": 1.04, "500 K": 1.1, "600 K": 1.13}}, "dielectric_response": {"method": "Perturbation theory in r²SCAN+rVV10 by our DFT code, on a shifted 2×2×2 mesh, with the ions' part from the harmonic modes at Γ. One soft mode can dominate that part in a cell.", "known_error": "These weren't themselves checked against measurements. In 356 oxide cells both constants were a median 2% above those of a method in VASP, whose static constant erred by about 25% against measured oxides. That one was 1.6 to 1.8 times too high for five of nine films with much La or Zr, and only 0.4 to 0.6 of the four highest measured constants, those of Nb₂O₅, SrTa₂O₆, LaLuO₃ and a bismuth borate.", "electronic_dielectric_constant": 3.95, "static_dielectric_constant": 17.3, "mean_born_charges_e": {"Al": 2.93, "Hf": 4.91, "Mg": 2.13, "O": -2.31, "Zr": 4.89}}, "run_times": ["r²SCAN+rVV10 relaxation, perturbation theory with a field and Allen–Feldman sums in our DFT code (96 atoms): 516 s on 16 vCPUs (AMD EPYC)."]}